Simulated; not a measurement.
{"formula": "SrPd4Ge", "space_group": "C2/m", "property": "relaxed structure and formation energy", "method": {"name": "r²SCAN", "program": "dft", "known_error": "On alloys and other crystals with few anions or none in our tests, it missed measured formation enthalpies by 0.05 eV per atom and volumes by 1.5% on average. Its competing phases and elements may have used any of our builds. Put on one zero, their energies agreed within 0.13 meV per atom in nine of ten, but about one magnetic run in fifty ended in another state."}, "notes": ["A learned potential took the relaxation's first steps, and DFT finished it. No distortion of lower symmetry was looked for, except any that an order of spins or orbitals brings, so the crystal may be unstable against one.", "The hull is built from a list of measured and predicted phases of these elements, in the same method. Most of those were relaxed by a learned potential and then loosely by DFT, which in a few left the potential's cell as it was.", "In our tests the cohesive energies of 22 transition metals missed by 0.4 eV per atom on average, and a compound carries its elements' errors in proportion.", "The states at the Fermi level are averaged over about 0.1 eV.", "A label such as Pd1 counts that element's sites, in the structure's order.", "The formation energy is relative to fcc Sr (ferromagnetic in r²SCAN, unlike the real metal; the moments lower that metal by about 8 meV per Sr atom), fcc Pd (ferromagnetic in r²SCAN, unlike the real metal; the moments lower that metal by about 10 meV per Pd atom) and diamond Ge.", "Our list of phases has no other structure of this formula, so none was compared."], "values": {"formation_energy_eV_per_atom": -0.532, "energy_above_hull_meV_per_atom": 84, "cohesive_energy_eV_per_atom": 4.21, "band_gap_eV": 0.0, "states_at_fermi_level_per_eV_per_atom": 0.51, "unenhanced_sommerfeld_coefficient_mJ_per_K2_per_mol_of_atoms": 1.21, "density_g_per_cm3": 8.53, "volume_Å3_per_atom": 19.01, "magnetic_order": "none", "dimensions_of_bonding": 3, "is_polar": false, "nearest_neighbours_Å": {"Pd–Ge": 2.42, "Sr–Pd": 3.05}, "neighbours": {"Sr": "12 Pd at 3.05 to 3.53 Å and 3 Ge (1 at 3.28 and 2 at 3.58 Å)", "Pd1": "2 Ge at 2.54 Å, 5 Pd (2 at 2.79, 2 at 2.84 and 1 at 2.91 Å) and 4 Sr (2 at 3.34 and 2 at 3.53 Å)", "Pd2": "1 Ge at 2.42 Å, 6 Pd (2 at 2.70, 2 at 2.84 and 2 at 2.85 Å) and 2 Sr at 3.06 and 3.53 Å", "Pd3": "2 Ge at 2.48 and 2.69 Å, 6 Pd at 2.69 to 2.85 Å and 3 Sr (1 at 3.05, 1 at 3.31 and 1 at 3.52 Å)", "Ge": "7 Pd at 2.42 to 2.69 Å, 3 Sr (1 at 3.28 and 2 at 3.58 Å) and 1 Ge at 3.38 Å"}, "lowest_mixture_of_other_formulas": [{"formula": "Sr3Pd20Ge6", "space_group": "Fm-3m", "share_of_atoms": 0.439, "formation_energy_eV_per_atom": -0.57, "structure_is_by_analogy": true}, {"formula": "Sr2Pd6Ge", "space_group": "Fm-3m", "share_of_atoms": 0.409, "formation_energy_eV_per_atom": -0.634, "structure_is_by_analogy": true}, {"formula": "SrPd3Ge", "space_group": "I4_1md", "share_of_atoms": 0.151, "formation_energy_eV_per_atom": -0.696, "structure_is_by_analogy": true}], "energy_above_that_mixture_meV_per_atom": 84}, "structure": {"cell": {"a": 10.271, "b": 6.977, "c": 6.753, "beta": 109.49}, "sites": [["Sr", "4i", 0.1694, 0, 0.7789], ["Pd", "4g", 0, 0.2914, 0], ["Pd", "4i", 0.1773, 0, 0.2361], ["Pd", "8j", 0.1167, 0.3036, 0.4369], ["Ge", "4i", 0.4135, 0, 0.2388]], "relaxed_in": "r²SCAN", "before_relaxation": {"source": "a calculated one from the Alexandria database", "space_group": "C2/m", "cell": {"a": 10.326, "b": 7.126, "c": 6.763, "beta": 109.38}, "sites": [["Sr", "4i", 0.1679, 0, 0.7772], ["Pd", "4g", 0, 0.293, 0], ["Pd", "4i", 0.1738, 0, 0.2357], ["Pd", "8j", 0.1174, 0.3052, 0.4375], ["Ge", "4i", 0.4123, 0, 0.2394]]}}, "notes_on_the_results": {"notes": ["No lower state came from starting with parallel spins."]}, "run_times": {"relaxation_and_ground_state": ["The learned potential PET-MAD, first guess at the structure, which DFT may not use (12 atoms): 7 s on 4 vCPUs (AMD EPYC).", "r²SCAN single point, 2 runs (12 atoms): 21 s (48 k-points, spin-polarised) and 27 s (144 k-points, light settings) on 4 vCPUs (Intel Xeon).", "r²SCAN single point, 3 runs (12 atoms): from 15 s (144 k-points, spin-polarised, light settings) to 21 s (432 k-points) on 16 vCPUs (Intel Xeon), summing to 53 s.", "r²SCAN relaxation (12 atoms, 180 k-points, 5 steps): 8 s on 16 vCPUs (AMD EPYC).", "r²SCAN single point with band energies (12 atoms, 192 k-points, bands at 298 k-points): 38 s on 16 vCPUs (Intel Xeon).", "Together these used 30 vCPU-minutes."]}}